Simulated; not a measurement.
{"formula": "Hf7TiO16", "space_group": "P1", "property": "surface energy and band edges", "of": {"face": "(0 1 0)", "terminations": ["O, with O at 0.10 Å, O at 0.44 Å, Hf at 0.86 Å and Hf2O at 1.05 Å beneath it as cut", "O, with O at 0.27 Å and 2 O at 0.51 Å beneath it as cut"]}, "method": {"name": "r²SCAN on a slab", "program": "dft"}, "notes": ["The cut breaks 13.5 Hf–O (2.05 to 2.33 Å) and 2.2 Ti–O (1.98 Å) bonds per nm², for the two new faces together.", "The slab's two sides differ, so its energy and stress are their means, and any pair of numbers is in the order of the terminations.", "The slab is bare and stoichiometric. A learned potential (PET-OMat) chose its cut.", "The values leave out spin–orbit coupling.", "The remaining notes are on the crystal's structure and ground state.", "In a wide-gap oxide of Ti, V, Nb, Ta, Mo or W, the gap in r²SCAN is typically 0 to 15% below the measured edge of absorption, by our tests."], "caution": "Some of these results are doubtful; see the notes after them.", "values": {"mean_surface_energy_J_per_m2": null, "ionisation_energy_eV": null, "electron_affinity_eV": null}, "structure": {"cell": {"a": 7.06, "b": 7.124, "c": 7.235, "alpha": 118.87, "beta": 119.17, "gamma": 90.49}, "sites": [["Hf", "1a", 0, 0, 0], ["Hf", "1a", 0.0075, 0.5163, 0.0634], ["Hf", "1a", 0.0269, 0.5351, 0.5632], ["Hf", "1a", 0.4781, 0.4805, 0.4979], ["Hf", "1a", 0.4913, 0.5043, 0.9958], ["Hf", "1a", 0.5164, 0.0303, 0.5565], ["Hf", "1a", 0.9709, 0.9864, 0.4948], ["Ti", "1a", 0.5167, 0.0335, 0.071], ["O", "1a", 0.0901, 0.3517, 0.2545], ["O", "1a", 0.1578, 0.5201, 0.8902], ["O", "1a", 0.1704, 0.915, 0.8098], ["O", "1a", 0.2937, 0.1664, 0.6597], ["O", "1a", 0.3516, 0.706, 0.3921], ["O", "1a", 0.3646, 0.1249, 0.3001], ["O", "1a", 0.3793, 0.6273, 0.7487], ["O", "1a", 0.4819, 0.3355, 0.1593], ["O", "1a", 0.5891, 0.8594, 0.2433], ["O", "1a", 0.6491, 0.0246, 0.9026], ["O", "1a", 0.6568, 0.4096, 0.7998], ["O", "1a", 0.8001, 0.6686, 0.6678], ["O", "1a", 0.8363, 0.2129, 0.3938], ["O", "1a", 0.8638, 0.6293, 0.3029], ["O", "1a", 0.8755, 0.1294, 0.7555], ["O", "1a", 0.9851, 0.8443, 0.1669]], "relaxed_in": "r²SCAN", "starting_structure": "an ordered model of a disordered alloy, made by putting other elements into a structure from the Materials Project or the Crystallography Open Database and relaxing it with the learned potential PET-OMat", "slab": {"atoms": 72, "thickness_A": 17.7, "surface_cell": {"a": 7.06, "b": 7.23, "gamma": 60.8}}}, "ground_state": {"method": "r²SCAN", "program": "dft", "energy_above_hull_meV_per_atom": 38, "magnetic_order": "none"}, "notes_on_the_results": {"notes": ["As cut, the slab has an electric field inside, from a polar cut or from charge that passes between its sides, and it wasn't relaxed. Another termination of this face needn't have one. Such a field tilts a slab's levels, and makes its energy depend on its thickness. So its figures are unreliable, and none is given as a value."], "on_the_method": {"known_error": "None applies, since it gives no value."}}, "run_times": {"this_property": ["The learned potential PET-OMat, first guess at the structure, which DFT may not use (24 atoms): 14 s on 4 vCPUs (AMD EPYC).", "The learned potential PET-OMat, screening and relaxations of candidate slabs, 5 runs (at most 128 atoms): from 2.8 min to 6.6 min (both of those: 1 face) on 16 vCPUs, summing to 25 min.", "r²SCAN single point, 33 runs: from 23 s (96 atoms, 2 k-points, cell with vacuum) to 21 min (144 atoms, 40 k-points, cell with vacuum) on 16 vCPUs, summing to 2.6 h.", "r²SCAN single point, 7 runs: from 28 s (24 atoms, 45 k-points) to 4.4 min (96 atoms, 6 k-points, cell with vacuum) on 4 vCPUs, summing to 8.7 min.", "r²SCAN relaxation in a fixed cell (96 atoms, 6 k-points, cell with vacuum, 7 steps): 7 s on one H100 GPU.", "r²SCAN relaxation in a fixed cell (144 atoms, 6 k-points, cell with vacuum, 8 steps): 6.7 min on 16 vCPUs (Intel Xeon).", "r²SCAN single point with band energies (144 atoms, 6 k-points, bands at 17 k-points, cell with vacuum): 5.6 min on 16 vCPUs (AMD EPYC).", "r²SCAN single point with band energies (24 atoms, 3×3×3 k-mesh, bands at 1 k-point): 28 s on 4 vCPUs (AMD EPYC).", "HSE06 single point with band energies (24 atoms, 3×3×3 k-mesh, bands at 2 k-points): 59 s on 16 vCPUs (AMD EPYC).", "HSE06 single point (96 atoms, 2 k-points, cell with vacuum): 62 min on 16 vCPUs (AMD EPYC).", "Together these used 68 vCPU-hours and 7 s of an H100.", "These runs were for 12 cuts of its faces together."]}}